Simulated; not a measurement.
{"formula": "TlInSe2", "space_group": "I4/mcm", "property": "relaxed structure and ground state", "method": {"name": "PBE0", "program": "dft", "in_general": "The crystal is relaxed with density functional theory in a plane-wave PAW code, using PBE0, a hybrid functional with a quarter of exact exchange, with spin. DFT starts from a learned potential's guess (PET-MAD or PET-OMat) where that lies near the starting structure, and from the starting structure too where the guess goes far. A few collinear magnetic orders are tried wherever a moment survives, and the relaxation keeps the starting symmetry unless such an order lowers it. All this is at 0 K, for perfectly ordered crystals, without zero-point energy, spin–orbit coupling, a Hubbard U or long-range dispersion forces. Here r²SCAN relaxes each crystal first and searches its magnetic orders. PBE0 then relaxes it again on a coarser k-mesh, and its energy is corrected to the usual mesh by the change that r²SCAN shows between the two. In HSE06, where we tested it, that leaves an error of about 2 meV per atom in an insulator, and up to 20 in a metal. Where both functionals give a crystal no moments and a gap of over 0.15 eV, and r²SCAN shows that the coarser mesh displaces its structure, that is corrected in the same way.", "caveats": ["Spin–orbit coupling, which is left out, may narrow this gap. In our tests on 202 insulators with thallium, pooled over methods from PBE and r²SCAN to hybrids and G₀W₀, it took 0.15 eV off the gap in the median, and up to 1.0."]}, "structure": {"cell": {"a": 8.198, "c": 6.909}, "sites": [["Tl", "4a", 0, 0, 0.25], ["In", "4b", 0, 0.5, 0.25], ["Se", "8h", 0.1694, 0.6694, 0]], "relaxed_in": "PBE0", "starting_structure": "a measured one from the Crystallography Open Database", "before_relaxation": {"space_group": "I4/mcm", "cell": {"a": 8.064, "c": 6.833}, "sites": [["Tl", "4a", 0, 0, 0.25], ["In", "4b", 0, 0.5, 0.25], ["Se", "8h", 0.174, 0.674, 0]]}}, "values": {"volume_Å3_per_atom": 29.02, "density_g_per_cm3": 6.83, "formation_energy_eV_per_atom": -0.644, "band_gap_eV": 1.85, "least_direct_gap_eV": 1.85, "magnetic_order": "none"}, "measured": ["Measured at an unlisted temperature: a = 8.064 Å and c = 6.833 Å (Banys et al., Materials Letters 9, 269, 1990; COD 1537727). The relaxed volume is 4.5% larger. In the measured cell, the relaxed fractional coordinates put every atom within 0.06 Å of its measured place."], "notes_on_the_results": {"notes": ["Relaxed TlInSe₂: space group I4/mcm, 8 atoms in the primitive cell, 29.02 Å³ per atom, 6.83 g/cm³", "Neighbours: Tl has 2 Tl at 3.45 Å and 8 Se at 3.50 Å [TlSe₈ square antiprism]. In has 4 Se at 2.62 Å [InSe₄ tetrahedron, angles 97 to 116°]. Se has 2 In at 2.62 Å (83° apart) and 4 Tl at 3.50 Å. The shortest In–In distance is 3.45 Å.", "Formation energy: −0.644 eV per atom, from hcp Tl (space group P6_3/mmc), tetragonal In (space group I4/mmm) and trigonal Se (space group P3_121).", "Magnetism: no moments.", "r²SCAN had relaxed the crystal to 28.85 Å³ per atom.", "Band gap (PBE0): 1.85 eV, direct, at the zone-boundary point k = (1, 0, 0). Spin–orbit coupling, which is left out, may narrow this gap. In our tests on 202 insulators with thallium, pooled over methods from PBE and r²SCAN to hybrids and G₀W₀, it took 0.15 eV off the gap in the median, and up to 1.0. On this structure r²SCAN's gap is 1.06 eV, and direct. Here k is in the reciprocal axes of the conventional cell."]}, "run_times": {"this_calculation": ["r²SCAN single point, 3 runs (8 atoms): from 4 s (3×3×3 k-mesh) to 19 s (6×6×6 k-mesh) on 4 vCPUs, summing to 41 s.", "r²SCAN relaxation, 2 runs (8 atoms, 6 steps): 27 s (45 k-points) and 71 s (192 k-points) on 4 vCPUs (Intel Xeon).", "PBE0 relaxation (8 atoms, 3×3×3 k-mesh, 5 steps): 69 s on 16 vCPUs (AMD EPYC).", "r²SCAN single point with band energies, 2 runs (8 atoms, 45 k-points): 10 s (bands at 3 k-points) and 17 s (bands at 34 k-points) on 4 vCPUs.", "PBE0 single point with band energies (8 atoms, 4×4×4 k-mesh, bands at 1 k-point): 35 s on 16 vCPUs (AMD EPYC).", "Together these used 39 vCPU-minutes."]}}